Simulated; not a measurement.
{"formula": "NbPt9Cu2", "space_group": "P4/mmm", "property": "orbital make-up of the electronic states", "method": {"name": "r²SCAN, with Löwdin's projections of the states", "program": "our DFT code", "known_error": "In our tests on 61 crystals, our DFT code and VASP agreed within 0.05 eV on a centre and 1 point on a share nine times in ten, but another choice of orbitals often changes a share by 10 to 60% of itself, and typically moves a centre by 0.1 eV, or by 0.3 for an early metal's d and 0.7 for a metal's p."}, "notes": ["Our DFT code projects the states on free atoms' orbitals, made orthogonal by Löwdin's method, and our own script averages over energy, so counts and shares are approximate.", "A shell's centre is the mean energy of the middle 80% of its filled states, over all its element's atoms, and its marks are the means around their 10% and 90% points. Its count includes its share of the bonds, so a formally empty shell has one too.", "Energies are from the Fermi level, and states are counted down to −12 eV, or −17 for Nb 4d. A shell may have gaps between its marks, so its centre is a mean and needn't be a level. Weight in a distant band can pull a mark far out, and the centre too.", "Densities of states are of both spins, and are converged to about 5%, except beside narrow peaks and in dips. Those at the Fermi level are averaged over about 0.1 eV, so beside a steep edge they take in its tail.", "The rest of the states lies in shells that aren't named, such as most elements' outer s, or in no orbital, as between the atoms. Most metals' empty p shells aren't projected on, so their neighbours' counts and shares take in part of that weight.", "These states are calculated without spin–orbit coupling, which would split Pt 5d."], "values": {"filled_shells": {"Nb 4d": {"electrons_per_atom": 4.1, "centre_eV": -3.92, "lower_mark_eV": -6.8, "upper_mark_eV": -0.8}, "Pt 5d": {"electrons_per_atom": 8.9, "centre_eV": -3.59, "lower_mark_eV": -6.1, "upper_mark_eV": -0.9}, "Cu 3d": {"electrons_per_atom": 9.7, "centre_eV": -2.15, "lower_mark_eV": -4.0, "upper_mark_eV": -0.8}}, "states_at_the_fermi_level_per_eV_per_atom": 1.07, "mean_states_per_eV_per_atom_in_ranges_from_the_fermi_level": {"−1.5 to 0 eV": 1.14, "−0.3 to 0 eV": 1.01, "0 to 0.3 eV": 0.83, "0 to 1.5 eV": 0.48}, "shares_at_the_fermi_level_percent": {"Pt 5d": 69, "Cu 3d": 8, "Nb 4d": 8, "the rest": 15}, "states_at_the_fermi_level_per_eV_per_atom_of_its_element": {"Nb 4d": 0.99, "Pt 5d": 0.99, "Cu 3d": 0.51}}, "structure": {"cell": {"a": 3.913, "c": 11.627}, "sites": [["Nb", "1a", 0, 0, 0], ["Pt", "1c", 0.5, 0.5, 0], ["Pt", "2e", 0, 0.5, 0.5], ["Pt", "2h", 0.5, 0.5, 0.3347], ["Pt", "4i", 0, 0.5, 0.1686], ["Cu", "2g", 0, 0, 0.3396]], "relaxed_in": "r²SCAN", "starting_structure": "a calculated one from the Alexandria database"}, "ground_state": {"method": "r²SCAN", "program": "our DFT code", "energy_above_hull_meV_per_atom": 23, "magnetic_order": "none"}, "notes_on_the_results": {"notes": ["Within 1.5 eV of the Fermi level the density of states, per eV and atom and averaged over about 0.1 eV, is highest (1.67) at −0.75 eV. Within 1.5 eV of the Fermi level it is lowest (0.26) at +0.85 eV."]}, "run_times": {"this_property": ["Our DFT code, r²SCAN single point with density of states (12 atoms, 243 k-points, 1,734-point k-mesh for the density of states): 19 s on 16 vCPUs (AMD EPYC)."]}}